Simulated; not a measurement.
{"formula": "Cs2PtU3O12", "space_group": "R-3m", "property": "orbital make-up of the electronic states", "method": {"name": "r²SCAN, with Löwdin's projections of the states", "program": "our DFT code", "known_error": "In our tests on 61 crystals, our DFT code and VASP agreed within 0.05 eV on a centre and 1 point on a share nine times in ten, but another choice of orbitals often changes a share by 10 to 60% of itself, and typically moves a centre by 0.1 eV, or by 0.3 for an early metal's d and 0.7 for a metal's p."}, "notes": ["Our DFT code projects the states on free atoms' orbitals, made orthogonal by Löwdin's method, and our own script averages over energy, so counts and shares are approximate.", "A shell's centre is the mean energy of the middle 80% of its filled states, over all its element's atoms, and its marks are the means around their 10% and 90% points. Its count includes its share of the bonds, so a formally empty shell has one too.", "What a shell has below the lowest energy that is counted, as in the 2s bands of N, O and F, is left out, so its count can be short.", "Energies are from the valence-band top, and states are counted down to −12 eV, or −17 for Cs 5p. A shell may have gaps between its marks, so its centre is a mean and needn't be a level. Weight in a distant band can pull a mark far out, and the centre too.", "In reality the 5f states of U are much changed by spin–orbit coupling and by correlation, which are left out, so their figures are only a rough guide.", "The shares of the highest filled and the lowest empty state are means over any states that are degenerate with them. Those within 0.3 eV can differ, since a flatter band nearby can outweigh that state.", "The rest of the states lies in shells that aren't named, such as most elements' outer s, or in no orbital, as between the atoms. Most metals' empty p shells aren't projected on, so their neighbours' counts and shares take in part of that weight.", "The empty d shell of Cs isn't projected on, so the other atoms' shares take in part of that weight.", "The d shell of U is wide enough to take in part of the neighbours' states, so its weight in the filled states can be too high.", "These states are calculated without spin–orbit coupling, which would split Cs 5p and Pt 5d.", "The remaining notes are on the crystal's structure and ground state.", "Where empty 5f levels set the gap, that in r²SCAN can be far narrower than a hybrid functional's, and we haven't tested it against measurement.", "With spin–orbit coupling a gap in r²SCAN is usually too narrow, so it needn't be nearer the real one than the gap without."], "values": {"filled_shells": {"Cs 5p": {"electrons_per_atom": 5.9, "centre_eV": -7.24, "lower_mark_eV": -7.4, "upper_mark_eV": -7.0}, "Pt 5d": {"electrons_per_atom": 7.4, "centre_eV": -3.66, "lower_mark_eV": -6.2, "upper_mark_eV": -0.4}, "U 6d": {"electrons_per_atom": 1.7, "centre_eV": -3.76, "lower_mark_eV": -5.8, "upper_mark_eV": -2.1}, "U 5f": {"electrons_per_atom": 2.4, "centre_eV": -2.45, "lower_mark_eV": -3.9, "upper_mark_eV": -0.8}, "O 2p": {"electrons_per_atom": 4.6, "centre_eV": -2.76, "lower_mark_eV": -5.1, "upper_mark_eV": -0.9}}, "shares_within_0.3_eV_of_the_valence_band_top_percent": {"O 2p": 55, "Pt 5d": 32, "U 5f": 7, "U 6d": 2, "the rest": 4}, "shares_within_0.3_eV_of_the_conduction_band_bottom_percent": {"U 5f": 97, "Pt 5d": 1, "O 2p": 1, "the rest": 1}, "shares_of_the_highest_filled_state_percent": {"O 2p": 57, "Pt 5d": 27, "U 5f": 9, "the rest": 6}, "shares_of_the_lowest_empty_state_percent": {"U 5f": 99}}, "structure": {"cell": {"a": 7.887, "c": 18.059}, "sites": [["Cs", "6c", 0, 0, 0.3716], ["Pt", "3a", 0, 0, 0], ["U", "9d", 0.5, 0, 0.5], ["O", "18h", 0.1201, 0.8799, 0.9385], ["O", "18h", 0.1267, 0.8733, 0.194]], "relaxed_in": "r²SCAN", "starting_structure": "a calculated one from the Alexandria database"}, "ground_state": {"method": "r²SCAN", "program": "our DFT code", "energy_above_hull_meV_per_atom": 0, "magnetic_order": "none"}, "notes_on_the_results": {"notes": ["The highest energy at which Cs 5p holds most of the states is −7.08 eV, and the next band begins 0.30 eV above that."]}, "run_times": {"this_property": ["Our DFT code, r²SCAN single point with density of states (18 atoms, 4×4×4 k-mesh, 9×9×9 k-mesh for the density of states): 34 s on 16 vCPUs (Intel Xeon)."]}}